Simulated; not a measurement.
{"step": "Ru(dmpd)2* → Ru(dmpd)* + dmpd*", "abbreviations": {"dmpd": "2,4-dimethylpentadienyl, C7H11"}, "face": "Ru(10-15)", "about": "Part of a network of reactions for the thermal atomic layer deposition of Ru on itself. The slab was cut from the crystal at rev-vdW-DF2's lattice (a = 2.711, c = 4.276 Å), and is 7.2 Å thick, with its lowest 50% of atoms held. It has narrow (0001) terraces, between steps of both close-packed sorts. In rev-vdW-DF2's tests of this slab with Cl, CO and an adatom, a finer k-mesh than the energies' moved an energy of adsorption by up to 0.01 eV (0.6%), a wider cell (where the site was the same) by 0.01 eV (0.6%), and more held layers by 0.13 eV (7.0%), where the percentages are of those energies' mean size.", "method": "Plane-wave PAW DFT in our DFT code. rev-vdW-DF2 made the structures and vibrations, from starts that learned potentials proposed, and r²SCAN+rVV10, optB88-vdW and RPBE are single points on those structures. optB88-vdW is close kin to rev-vdW-DF2, so their agreement shows little, and RPBE has no dispersion, so it binds large fragments too weakly. A star marks what is adsorbed. Each fragment is alone in its cell on a clean face, where a film that grows is crowded and rough. Energies are electronic, with no zero-point energy unless they say so. The slab is Ru100, with its lowest 50 atoms held, in a cell of 1.69 nm² by 25 Å, with a dipole correction. Its k-mesh is 2×2 shifted for structures and 2×2 shifted for energies, which are extrapolated from a Gaussian smearing of 0.2 eV. Each energy had a search for lower electronic states. rev-vdW-DF2's also tested for a magnet, and the other methods have spin only where it found one. Wavenumbers are with the slab held still, so by the reduced mass the stretch of a bond to one of its atoms is too low, by up to about half where that atom is much the lighter. Reactants and products are each at their lowest found, and apart, from runs that aren't among those timed here. For a metal complex that any cycle doses, a whole silane, H2, O2, O3 and N2O, that is only among the forms in which it lands from the gas. Free molecules and solids were relaxed in rev-vdW-DF2 too, in cells and meshes of their own, and each method has one cutoff for them and the slab. Atoms count as bonded within 1.22 times the sum of their covalent radii plus 0.1 Å, and hollows of different stacking aren't told apart.", "search": "The learned potential PET-MAD began 32 scans, and refined the lowest, which it also tried at 24 other places. Another learned potential climbed from 32 copies of the lowest tops. DFT tried 2 of the lowest paths, and a lower one may exist. Moves between sites and conformers are taken to be faster than the step. One calculator jumped between all these structures, which is the likely cause of any warning on its trajectory's energy.", "known_errors": ["Against 15 barriers of small molecules on Ru, Rh, Ir and NiAl, derived from measurements (three are those of functionals that match molecular beams, one of them RPBE), the mean absolute error was 0.41 eV (46% of the mean size) in rev-vdW-DF2, 0.50 (55%) in r²SCAN+rVV10, 0.35 (39%) in optB88-vdW and 0.16 (18%) in RPBE. On average rev-vdW-DF2 put the 7 from the gas 0.56 eV (77%) too low, the 5 splittings on the surface 0.29 eV (31%) too low and the 3 recombinations 0.28 eV (22%) too high. In rev-vdW-DF2, 29 differences between them of over 0.2 eV (0.87 on average) were 58% off, and 86% had the right sign. So rev-vdW-DF2 missed our pass mark (0.2 eV and 25%, with differences under 50% off and 85% right in sign). RPBE met it. Trends between faces are barely tested. No measured case had a halogen, a precursor or a large ligand, or was on Mo or a silicide.", "In all 26 whole reactions that were checked against tabulated enthalpies (of metal halides, carbonyls and RuO₄), all four methods put the way from the gaseous precursor to the film too far uphill, by a mean 1.6 to 1.9 eV a molecule (47% to 57% of the mean size). Their spread doesn't show this error, and how it's shared among the steps is unknown.", "A random 162 steps were searched again on PET-MAD alone, about three times as hard and from another seed. In rev-vdW-DF2 its top was over 0.1 eV lower (about 14% of a typical barrier) in 24, and that much higher in 11. Only 10 of the lower ones were converged saddles that lead to the products, and those were at most 0.5 eV lower.", "As a test of the program alone, VASP made r²SCAN+rVV10 single points on the same structures for 1099 steps of smaller fragments without spin. Its barriers differed from our DFT code's by a mean 0.004 eV (0.6% of their mean size), and by at most 0.03."], "outcome": "The top is a saddle that was converged on DFT's forces, with a negative curvature along its mode. DFT relaxations from its two sides gave the structures before and after it. Those could stop at 0.05 eV/Å, so either may be a shelf and no true minimum. It's the highest point of a path of several stages, not all of which DFT followed. The reactants are still whole on both sides of this saddle, so it only changes how they're bound. ", "top_above_the_reactants_eV": {"rev-vdW-DF2": 0.26, "r²SCAN+rVV10": 0.33, "optB88-vdW": 0.22, "RPBE": 0.17, "range": "0.16 eV, 65% of their mean size (0.11 eV without RPBE)"}, "top_above_the_free_molecule_eV": {"rev-vdW-DF2": -4.5, "r²SCAN+rVV10": -5.12, "optB88-vdW": -4.28, "RPBE": -1.14, "range": "3.98 eV, 106% of their mean size (0.84 eV without RPBE)", "signs": "agree"}, "reaction_energy_eV": {"rev-vdW-DF2": -2.25, "r²SCAN+rVV10": -2.39, "optB88-vdW": -2.39, "RPBE": -2.77, "range": "0.52 eV, 21% of their mean size (0.14 eV without RPBE)", "signs": "agree"}, "rates": {"about": "By transition-state theory, at kT/h over the highest in free energy of the top and the two sides, with no tunnelling, diffusion or count of equivalent paths. Where two fragments meet, a constant is per site, and is to be multiplied by both coverages. The adsorbate's atoms vibrate harmonically on a rigid slab, with imaginary modes and those under 50 cm⁻¹ raised to that, which understates the entropy of what is loosely bound.", "°C": [200, 300, 400], "forward": {"rev-vdW-DF2_zero_point_change_to_the_top_eV": -0.06, "rev-vdW-DF2_prefactor_over_the_top_at_300_°C_per_s": "1.5e+12", "log10_rate_constant_per_s": {"rev-vdW-DF2": [10.1, 10.5, 10.7], "r²SCAN+rVV10": [9.4, 9.9, 10.2], "optB88-vdW": [10.5, 10.8, 11.0], "RPBE": [11.0, 11.2, 11.4], "range": [1.6, 1.3, 1.2], "range_without_RPBE": [1.1, 0.9, 0.8]}}, "backward": {"rev-vdW-DF2_zero_point_change_to_the_top_eV": -0.15, "rev-vdW-DF2_prefactor_over_the_top_at_300_°C_per_s": "6.4e+11", "log10_rate_constant_per_s": {"rev-vdW-DF2": [-13.3, -8.9, -5.8], "r²SCAN+rVV10": [-15.5, -10.8, -7.4], "optB88-vdW": [-14.4, -9.8, -6.6], "RPBE": [-17.9, -12.7, -9.1], "range": [4.6, 3.8, 3.3], "range_without_RPBE": [2.2, 1.9, 1.6]}}, "from_the_gas": {"about": "Of an ideal gas that is trapped at every collision, and then either leaves or takes this step, on 15 sites a nm².", "collisions_per_site_and_s_at_10_Pa": [4700.0, 4300.0, 4000.0], "log10_chance_per_collision": {"rev-vdW-DF2": [0.0, 0.0, 0.0], "r²SCAN+rVV10": [0.0, 0.0, 0.0], "optB88-vdW": [0.0, 0.0, 0.0], "RPBE": [0.0, 0.0, 0.0], "range": [0.0, 0.0, 0.0], "range_without_RPBE": [0.0, 0.0, 0.0]}}}, "in_rev-vdW-DF2": {"apart": {"Ru(dmpd)2*": "Ru to 5 Ru; C to 1 Ru (×6); H to 1 Ru (×2); C to 2 Ru", "Ru(dmpd)*": "Ru to 5 Ru; C to 1 Ru (×3); C to 2 Ru", "dmpd*": "C to 1 Ru (×3); C to 2 Ru (×2)"}, "along_the_path": {"before": {"eV_against_the_top_on_the_structures_mesh": -0.11, "parting_Ru1–C23_Å": 2.35, "bonded": "Ru to 5 Ru; C to 1 Ru (×4); C to 2 Ru; H to 1 Ru; C to 3 Ru"}, "top": {"eV_against_the_top_on_the_structures_mesh": 0.0, "parting_Ru1–C23_Å": 2.2, "bonded": "Ru to 5 Ru; C to 1 Ru (×5); C to 3 Ru; H to 1 Ru"}, "after": {"eV_against_the_top_on_the_structures_mesh": -0.04, "parting_Ru1–C23_Å": 2.2, "bonded": "Ru to 5 Ru; H to 1 Ru (×3); C to 2 Ru; C to 1 Ru (×4); C to 3 Ru"}}, "at_the_top": {"bonds_to_the_slab_Å": {"Ru1–Ru(s)": [2.71, 2.75, 2.76, 2.79, 2.79], "C10–Ru(s)": [2.17], "C12–Ru(s)": [2.17], "C13–Ru(s)": [2.21], "C20–Ru(s)": [2.18], "C30–Ru(s)": [2.23], "C31–Ru(s)": [2.2, 2.3, 2.32], "H32–Ru(s)": [2.01]}, "own_bonds_Å": {"Ru1–C2": 2.18, "Ru1–C5": 2.28, "C2–C5": 1.43, "C5–C6": 1.52, "C5–C10": 1.5, "C10–C12": 1.49, "C12–C13": 1.43, "C12–C16": 1.51, "Ru1–C20": 2.31, "C20–H21": 1.16, "Ru1–C23": 2.2, "C20–C23": 1.44, "C23–C24": 1.5, "Ru1–C28": 2.21, "C23–C28": 1.44, "C28–C30": 1.48, "C30–C31": 1.47, "C31–H32": 1.15, "C31–H33": 1.15, "C30–C34": 1.51}, "bader_charge_e": -0.85, "bader_charges_e": {"Ru1": 0.36, "C2": -0.18, "C5": -0.06, "C6": 0.04, "C10": -0.15, "C12": -0.09, "C13": -0.19, "C16": 0.03, "C20": -0.28, "C23": -0.06, "C24": 0.04, "C28": -0.09, "C30": -0.06, "C31": -0.3, "C34": 0.02}, "work_function_eV": {"clean": 4.87, "with_it": 3.97}, "d_band_centre_of_the_bonded_atoms_when_clean_eV": -1.43, "largest_move_of_a_slab_atom_Å": 0.09, "wavenumbers_cm-1": "22i 63 74 105 111 119 128 141 149 167 174 185 190 220 230 239 246 268 269 288 298 306 327 330 362 376 395 400 415 435 445 463 483 514 516 558 578 641 660 677 703 752 754 820 832 848 864 888 912 928 941 949 969 976 985 989 996 998 1005 1012 1033 1063 1111 1141 1164 1182 1207 1232 1244 1276 1299 1302 1320 1332 1338 1341 1350 1352 1363 1386 1396 1407 1410 1412 1426 1427 1435 1446 1454 2227 2426 2499 2539 2820 2859 2899 2912 2918 2920 2923 2928 2932 2965 2973 2979 2991 3007 3019 3031 3046 3057", "structure_Å": "Ru1 0.00 0.00 0.88; C2 0.16 -2.08 1.51; H3 0.55 -2.82 0.75; H4 -0.68 -2.47 2.10; C5 1.16 -1.39 2.26; C6 1.06 -1.51 3.76; H7 1.58 -0.70 4.30; H8 1.57 -2.45 4.04; H9 0.03 -1.58 4.12; C10 2.58 -1.13 1.83; H11 2.92 -0.18 2.31; C12 3.66 -2.13 2.02; C13 3.46 -3.52 1.77; H14 4.20 -4.23 2.19; H15 2.45 -3.94 1.69; C16 4.91 -1.67 2.73; H17 5.21 -0.66 2.40; H18 5.76 -2.35 2.54; H19 4.73 -1.63 3.82; C20 0.41 2.03 1.89; H21 -0.01 2.99 1.39; H22 1.30 2.27 2.49; C23 -0.54 1.22 2.62; C24 -0.38 1.13 4.12; H25 -0.87 2.03 4.54; H26 0.66 1.15 4.44; H27 -0.89 0.26 4.54; C28 -1.75 0.74 2.01; H29 -2.18 -0.12 2.56; C30 -2.82 1.61 1.47; C31 -4.14 0.97 1.33; H32 -4.15 -0.08 1.79; H33 -4.98 1.59 1.79; C34 -2.82 3.05 1.96; H35 -1.97 3.64 1.56; H36 -2.76 3.07 3.07; H37 -3.74 3.58 1.65; Ru(s) -0.74 1.26 -1.50; Ru(s) 0.59 -1.14 -1.51; Ru(s) -2.01 -1.02 -0.71; Ru(s) 1.24 2.30 -0.10; Ru(s) 2.58 -0.10 -0.08; Ru(s) 3.85 -2.44 -0.11; Ru(s) -3.34 1.39 -0.68; Ru(s) -5.91 1.56 -0.01; Ru(s) -4.59 -0.87 0.00"}}, "notes": ["Whatever has over nine atoms other than H is in a wider cell than the rest. Each energy is taken against its own cell's clean slab."], "run_times": ["a search for a fragment's poses with the learned potential PET-MAD (137 atoms): 2,494 s on 16 vCPUs (Intel Xeon).", "a search for a step's saddles with the learned potential PET-MAD (137 atoms): 3,278 s on 16 vCPUs (Intel Xeon).", "rev-vdW-DF2 search for a saddle and its ends in our DFT code, with the learned potential PET-MAD choosing the steps, 2 runs (137 atoms): 2,612 to 24,776 s each on 16 vCPUs (Intel Xeon).", "rev-vdW-DF2 relaxation of a slab in our DFT code (100 atoms): 60 s on 16 vCPUs (AMD EPYC).", "rev-vdW-DF2 single point on a slab in our DFT code, with a search for lower electronic states, 3 runs (100 to 137 atoms): 44 to 825 s each on 16 vCPUs (AMD EPYC).", "r²SCAN+rVV10 single point on a slab in our DFT code, with a search for lower electronic states, 2 runs (100 to 137 atoms): 226 to 685 s each on 16 vCPUs (AMD EPYC, Intel Xeon).", "optB88-vdW single point on a slab in our DFT code, with a search for lower electronic states, 2 runs (100 to 137 atoms): 54 to 91 s each on 16 vCPUs (AMD EPYC, Intel Xeon).", "RPBE single point on a slab in our DFT code, with a search for lower electronic states, 2 runs (100 to 137 atoms): 59 to 74 s each on 16 vCPUs (AMD EPYC, Intel Xeon).", "searches for saddles and their ends with a learned potential, and not DFT (137 atoms): 38 s on one shared H100.", "rev-vdW-DF2 force constants of an adsorbate by finite differences in our DFT code, 7 runs (137 atoms): 1,351 to 5,492 s each on 16 vCPUs (AMD EPYC, Intel Xeon)."]}